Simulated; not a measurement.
{"formula": "Y3Ni2Zn4", "space_group": "C2/m", "property": "Bader charges", "method": {"name": "r²SCAN, with Bader's analysis of the density", "program": "our DFT code", "known_error": "In our tests on over 100 crystals, our DFT code's and VASP's mean charges of an element differed by 0.01 e in the median, and by about 0.3 e at most, in perchlorates, where our DFT code's match a calculation with all the electrons."}, "notes": ["A Bader charge is not an oxidation state: in a salt it's usually smaller, and in an alloy it also counts how the atoms share the space.", "Our own script averages the atoms' charges, and gives any maximum of the density on a bond between two like atoms of a non-metal or metalloid to those atoms.", "Electrons between the atoms, as in an electride, count as an atom's unless the density has a maximum there."], "values": {"mean_charges_e": {"Y": 1.65, "Ni": -1.09, "Zn": -0.69}, "mean_basin_volumes_Å3": {"Y": 15.9, "Ni": 20.6, "Zn": 20.2}}, "structure": {"cell": {"a": 10.491, "b": 4.239, "c": 8.2, "beta": 111.5}, "sites": [["Y", "2a", 0, 0, 0], ["Y", "4i", 0.3223, 0, 0.3485], ["Ni", "4i", 0.3982, 0, 0.7309], ["Zn", "4i", 0.0426, 0, 0.3746], ["Zn", "4i", 0.2823, 0, 0.9428]], "relaxed_in": "r²SCAN", "starting_structure": "a calculated one from the Alexandria database"}, "ground_state": {"method": "r²SCAN", "program": "our DFT code", "energy_above_hull_meV_per_atom": 45, "magnetic_order": "none"}, "run_times": {"this_property": ["Our DFT code, r²SCAN single point with Bader charges (9 atoms, 576 k-points): 16 s on 16 vCPUs (AMD EPYC)."]}}